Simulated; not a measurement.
{"formula": "In3AlSb4", "space_group": "I-42m", "property": "point defect", "of": {"defect": "Si on Al's site"}, "method": {"name": "r²SCAN+rVV10 supercell at one k-point, searched from several starting structures in PBEsol, corrected for its size, and set against HSE06's band edges", "program": "VASP 6.6.1, with our DFT code for the band edges and the permittivity, and pydefect 0.10.1 for the correction", "known_error": "Twenty donors' levels were 0.15 eV from measured ones on average, but the seven deeper than 0.1 eV were 0.4 off and the worst 1.4; formation energies were 0.5 eV off for Schottky and Frenkel pairs, nearly all in halides, and a like calculation of neutral oxygen vacancies was 0.8 eV off."}, "notes": ["Charges from +1 to −3 were calculated, in a supercell of 48 atoms whose images lie 12.0 Å apart. There, at one mean-value k-point, away from Γ, VASP relaxed 22 defect structures with PBEsol, and then, with r²SCAN+rVV10, the best at each charge that the defect held. A relaxation stops, often at its first step in the second functional, once it is predicted to gain under 4 meV more in the first or 8 meV in the second, and that gain is counted. One that runs out of steps may have up to 50 meV left. The size correction (after Kumagai and Oba) uses a static permittivity of 15.1 to 15.2 by axis.", "Only the nearest neighbours are listed, so longer bonds may be left out.", "The remaining notes are on the crystal's structure and ground state.", "Without spin–orbit coupling, a narrow gap in r²SCAN+rVV10 of a compound of Sb, Te, Hg or Tl can be too wide as well as too narrow.", "With spin–orbit coupling a gap in r²SCAN+rVV10 is usually too narrow, so it needn't be nearer the real one than the gap without."], "caution": "Some of these results are doubtful; see the notes after them.", "values": {"host_band_gap_eV": 0.83, "stable_charges": [1, 0], "transition_levels": [{"charges": "+1/0", "above_valence_band_eV": 0.83, "below_conduction_band_eV": 0.0, "kind": "shallow donor"}], "formation_energy_with_fermi_level_at_valence_band_top_eV": {"+1": 0.25, "0": 1.08, "-1": 2.58}, "formation_energy_with_fermi_level_in_mid_gap_eV": 0.67, "growth_for_these_energies": {"favours_the_defect": "most", "chemical_potentials_from_elements_at_0_K_eV": {"Si": 0.0, "Al": -0.48}, "in_equilibrium_with": ["elemental Sb", "elemental Si", "solid InSb from the Materials Project", "solid InAlSb₂ from Alexandria"]}}, "structure": {"cell": {"a": 6.425, "c": 12.845}, "sites": [["In", "2a", 0, 0, 0], ["In", "4d", 0, 0.5, 0.25], ["Al", "2b", 0, 0, 0.5], ["Sb", "8i", 0.2395, 0.2395, 0.3792]], "relaxed_in": "r²SCAN+rVV10", "starting_structure": "a guess, made by putting other elements into another crystal's structure, and relaxing or resizing it with learned potentials"}, "ground_state": {"method": "r²SCAN+rVV10", "program": "our DFT code", "energy_above_hull_meV_per_atom": 1, "magnetic_order": "none"}, "notes_on_the_results": {"notes": ["Aligned by the mean electrostatic potential, HSE06's valence-band top lies 0.15 eV below r²SCAN+rVV10's, and its conduction-band bottom 0.10 eV above r²SCAN+rVV10's, whose gap is 0.59 eV with the supercell's settings. These values leave out spin–orbit coupling, which narrows the ground state's gap by 0.22 eV. Unless it is said below, a deep level stays put while those edges move, so its depth changes by that edge's shift.", "The level (+1/0) is shallow: no deeper state of its electron was found by a search that began in PBEsol, and a hydrogen-like model with a calculated band mass of 0.065 free-electron masses binds it by under 0.01 eV. No negative state was found to be stable in the gap (though the crossing (+1/−1) lies only 0.33 eV inside the conduction band).", "At a charge of +1, it has 4 Sb at 2.62 Å, where Al had 4 Sb at 2.67 Å.", "At a charge of −1 it or the atoms near it can rearrange, but the best such structure that was found misses being stable by 0.67 eV where it comes nearest: it has 3 Sb at 2.65 Å, where Al had 4 Sb at 2.67 Å (of which 1 Sb is now 4.06 Å away), and lies 1.8 Å off the site.", "With the Fermi level at the valence-band top, the formation energy is 4.34 eV at a charge of −2 and 6.23 eV at −3. By these runs those charges are never stable, and in a larger cell the defect may not keep them."]}, "run_times": {"this_property": ["Our DFT code, r²SCAN single point, 2 runs (8 atoms): 7 s (32 k-points) and 11 s (147 k-points) on 4 vCPUs (AMD EPYC).", "Our DFT code, r²SCAN single point with band energies, 3 runs (8 atoms): from 11 s (5×5×5 k-mesh, bands at 3 k-points) to 20 s (5×5×5 k-mesh, bands at 61 k-points) on 4 vCPUs, summing to 48 s.", "Our DFT code, HSE06 single point with band energies (8 atoms, 75 k-points, bands at 1 k-point): 52 s on 16 vCPUs (AMD EPYC).", "Our DFT code, r²SCAN DFPT Γ-point phonons, permittivity and Born charges with their ground state (8 atoms, 147 k-points, further k-points of its own for the field's response): 71 s on 16 vCPUs (AMD EPYC).", "pydefect, finite-size charge corrections, 24 runs: 2 to 3 s each on 4 vCPUs, summing to 53 s.", "Its runs, timed or not, include those on the perfect crystal, and any on an element, but not those behind its hull of competing phases."]}}